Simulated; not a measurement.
{"formula": "Sm3Os2O10", "space_group": "P-1", "property": "Mössbauer parameters", "of": {"nucleus": "189Os"}, "method": {"name": "r²SCAN", "program": "our DFT code", "known_error": "These runs use our DFT code's usual PAW data, as the ground state did."}, "notes": ["The parameters are for atoms at rest. Velocities are for the γ ray of 36.2 keV. The coupling is eQVzz, for the ground level's tabulated quadrupole moment Q of +860 mb (Stone, IAEA, INDC(NDS)-0833, 2021).", "The hyperfine field rests on the calculated magnetic order, leaves out its orbital and dipolar parts, which can be as large, and isn't given as a value. It has hardly been tested at this nucleus, and may be several times off.", "The isomer shift is against a source of ¹⁸⁹Ir, from the density at the nucleus by a straight line that is fitted to the measured shifts of 5 sites. So few sites, none of them in an alloy, make the known error itself unsure, and three of them are complex ions, which we calculated in salts of our own choice. We haven't compared this nucleus's calculated couplings with measured ones. Any hyperfine field from the 4f moments of Sm is left out.", "Spin–orbit coupling is left out, which can move the gradients at and beside Os. In our tests it moved some heavy elements' by next to nothing, and Bi's in Bi₂Se₃ by over half.", "The gradients are those of the magnetic state, whose order, uneven filling of the orbitals or slight distortion can give a site a gradient or an asymmetry that the structure's symmetry forbids.", "The gradient at Os depends on how its open d shell is filled, which spin–orbit coupling, left out here, can change. In our tests on four salts of Fe with nearly degenerate d orbitals, the splittings were mostly 1.6 to 3 times too large.", "The remaining notes are on the crystal's structure and ground state.", "Sm is calculated as trivalent, with its 4f electrons held in the core, so their moment and levels are left out. Its PAW file is pslibrary's, regenerated with an added f projector that was set by agreement with VASP.", "Without a U, r²SCAN can turn an insulating oxide or halide with moments into a metal.", "The ground state's values with spin–orbit coupling are our DFT code's without it, plus the changes that VASP finds in r²SCAN, since our DFT code can't add it with our PAW files that hold 4f electrons in the core.", "The magnetic orders were compared without spin–orbit coupling, which is strong on Os, and can change which is lowest.", "r²SCAN can give a metal moments that are too large, or that the real one lacks, and can choose the wrong order."], "caution": "The crystal's structure or ground state is in some doubt; see the notes after the results.", "structure": {"cell": {"a": 5.406, "b": 5.427, "c": 7.019, "alpha": 72.38, "beta": 71.71, "gamma": 89.49}, "sites": [["Sm", "1a", 0, 0, 0], ["Sm", "2i", 0.258, 0.7497, 0.5132], ["Os", "2i", 0.3636, 0.3677, 0.1746], ["O", "2i", 0.0837, 0.5748, 0.1914], ["O", "2i", 0.1063, 0.0699, 0.2841], ["O", "2i", 0.3116, 0.3454, 0.4668], ["O", "2i", 0.3801, 0.8691, 0.7733], ["O", "2i", 0.385, 0.3209, 0.9032]], "relaxed_in": "r²SCAN", "starting_structure": "a guess, made by putting other elements into another crystal's structure, and relaxing or resizing it with learned potentials"}, "values": {"sites": {"Os": {"isomer_shift_mm_per_s": -0.86, "quadrupole_coupling_mm_per_s": -12.36, "Vzz_1e21_V_per_m2": -17.4, "asymmetry": 0.8, "Vzz_axis": "towards a neighbouring O", "contact_hyperfine_field_T": null}}}, "ground_state": {"method": "r²SCAN", "program": "our DFT code", "energy_above_hull_meV_per_atom": 3, "magnetic_order_without_4f_moments": "antiferromagnetic", "kind_of_order_is_decided_in_this_method": false}, "notes_on_the_results": {"notes": ["At Os the calculation gives a contact hyperfine field of size 38.6 T.", "By Löwdin's projections in our DFT code, Os's d orbitals hold 5.73 electrons, and dxy + dx²−y² − (dxz + dyz)/2 − dz² is +0.03, with z along the axis of Vzz. These counts move charge from anions to cations, so they compare only between sites with like neighbours, and to about 0.03 electron. A positive imbalance makes Vzz more positive, but uneven p orbitals, which aren't counted, often outweigh it.", "The remaining notes are on the crystal's structure and ground state.", "The crystal's relaxation began in space group C2/m with 15 atoms in the primitive cell, and didn't keep that symmetry.", "The magnetic order is undecided, since the lowest states are too close to rank with confidence.", "The pattern of the opposed spins is in doubt, since the order that was lowest in rougher runs seems to lack a change of structure by which the ground state gained.", "Against the structure on which the magnetic orders were first compared, the lowest one's relaxation strains the crystal by up to 2.4% and shifts atoms by up to 0.34 Å."]}, "run_times": {"this_property": ["Our DFT code, r²SCAN single point with electric field gradients (30 atoms, 280 k-points, spin-polarised): 2.7 min on 16 vCPUs (Intel Xeon).", "Our DFT code, r²SCAN single point with electric field gradients on a coarser k-mesh as a check (30 atoms, 160 k-points, spin-polarised): 4.2 min on 16 vCPUs (Intel Xeon).", "Our DFT code, r²SCAN single point (30 atoms, 288 k-points, spin-polarised): 2.4 min on 16 vCPUs (AMD EPYC).", "Together these used 2.5 vCPU-hours."]}}